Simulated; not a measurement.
{"formula": "Y2Sc3Sn2", "space_group": "C2/m", "property": "relaxed structure and formation energy", "method": {"name": "r²SCAN", "program": "dft", "known_error": "On alloys and other crystals with few anions or none in our tests, it missed measured formation enthalpies by 0.05 eV per atom and volumes by 1.5% on average. Its competing phases and elements may have used any of our builds. Put on one zero, their energies agreed within 0.13 meV per atom in nine of ten, but about one magnetic run in fifty ended in another state."}, "notes": ["A learned potential took the relaxation's first steps, and DFT finished it. No distortion of lower symmetry was looked for, except any that an order of spins or orbitals brings, so the crystal may be unstable against one.", "The values with spin–orbit coupling rest on a further run, with no atom moved and the spins started along c. All the others leave it out.", "The hull is built from a list of measured and predicted phases of these elements, in the same method. Most of those were relaxed by a learned potential and then loosely by DFT, which in a few left the potential's cell as it was.", "In our tests the cohesive energies of 22 transition metals missed by 0.4 eV per atom on average, and a compound carries its elements' errors in proportion.", "The states at the Fermi level are averaged over about 0.1 eV.", "A label such as Sc1 counts that element's sites, in the structure's order.", "Our list of phases has no other structure of this formula, so none was compared.", "r²SCAN puts grey tin, the reference for Sn, about 0.1 eV per atom too far below white tin, the metal (against the real difference in Mehl et al., arXiv:2010.07168). So a metal's formation energy can be about 0.1 eV too high for each Sn atom, as our fit to measured intermetallics also finds, with a wide scatter. That changes its energy above the hull only where elemental Sn is a competing phase.", "r²SCAN can give a metal moments that are too large, or that the real one lacks, and can choose the wrong order."], "structure": {"cell": {"a": 11.553, "b": 4.282, "c": 8.181, "beta": 111.9}, "sites": [["Y", "4i", 0.363, 0, 0.2129], ["Sc", "2a", 0, 0, 0], ["Sc", "4i", 0.1228, 0, 0.4397], ["Sn", "4i", 0.3383, 0, 0.7913]], "relaxed_in": "r²SCAN", "before_relaxation": {"source": "a calculated one from the Alexandria database", "space_group": "C2/m", "cell": {"a": 11.542, "b": 4.293, "c": 8.139, "beta": 111.67}, "sites": [["Y", "4i", 0.3644, 0, 0.212], ["Sc", "2a", 0, 0, 0], ["Sc", "4i", 0.1194, 0, 0.439], ["Sn", "4i", 0.3367, 0, 0.7894]]}}, "values": {"formation_energy_eV_per_atom": -0.566, "energy_above_hull_meV_per_atom": 87, "cohesive_energy_eV_per_atom": 4.4, "band_gap_eV": 0.0, "states_at_fermi_level_per_eV_per_atom": 0.62, "unenhanced_sommerfeld_coefficient_mJ_per_K2_per_mol_of_atoms": 1.46, "density_g_per_cm3": 4.86, "volume_Å3_per_atom": 26.83, "magnetic_order": "antiferromagnetic", "kind_of_order_is_decided_in_this_method": true, "net_moment_μB_per_formula_unit": 0.0, "formation_energy_with_spin_orbit_eV_per_atom": -0.567, "band_gap_with_spin_orbit_eV": 0.0, "states_at_fermi_level_with_spin_orbit_per_eV_per_atom": 0.62, "dimensions_of_bonding": 3, "is_polar": false, "nearest_neighbours_Å": {"Sc–Sn": 2.93, "Y–Sn": 3.15}, "neighbours": {"Y": "4 Sn (2 at 3.15, 1 at 3.35 and 1 at 3.46 Å) and 6 Sc (2 at 3.49, 2 at 3.51 and 2 at 3.59 Å)", "Sc1": "4 Sn at 2.93 Å, 2 Sc at 3.34 Å and 4 Y at 3.49 Å", "Sc2": "3 Sn (2 at 3.00 and 1 at 3.02 Å), 4 Sc (1 at 3.33, 1 at 3.34 and 2 at 3.47 Å) and 4 Y (2 at 3.51 and 2 at 3.59 Å)", "Sn": "5 Sc (2 at 2.93, 2 at 3.00 and 1 at 3.02 Å) and 4 Y (2 at 3.15, 1 at 3.35 and 1 at 3.46 Å)"}, "lowest_mixture_of_other_formulas": [{"formula": "YScSn", "space_group": "I4/mmm", "share_of_atoms": 0.857, "formation_energy_eV_per_atom": -0.762, "structure_is_by_analogy": true}, {"formula": "Sc", "share_of_atoms": 0.143}], "energy_above_that_mixture_meV_per_atom": 87}, "notes_on_the_results": {"notes": ["The formation energy is relative to hcp Y (ferromagnetic in r²SCAN, unlike the real metal; the moments lower that metal by about 40 meV per Y atom), hcp Sc (ferromagnetic in r²SCAN, unlike the real metal; the moments lower that metal by about 40 meV per Sc atom) and grey Sn."]}, "run_times": {"relaxation_and_ground_state": ["The learned potential PET-MAD, first guess at the structure, which DFT may not use (7 atoms): 16 s on 4 vCPUs (AMD EPYC).", "r²SCAN single point, 7 runs (7 atoms): from 11 s (200 k-points, light settings) to 78 s (200 k-points, spin-polarised, light settings) on 4 vCPUs (Intel Xeon), summing to 3.9 min.", "r²SCAN single point, 13 runs (spin-polarised): from 13 s (14 atoms, 108 k-points, light settings) to 2.5 min (14 atoms, 120 k-points, light settings) on 16 vCPUs, summing to 8.4 min.", "r²SCAN relaxation, 2 runs (spin-polarised, 5 steps): 25 s (14 atoms, 120 k-points) and 46 s (7 atoms, 240 k-points) on 16 vCPUs.", "r²SCAN single point, 2 runs (14 atoms, spin-polarised, light settings): 1.8 min (96 k-points) and 5.6 min (120 k-points) on 16 vCPUs (Intel Xeon).", "r²SCAN single point with band energies (14 atoms, 288 k-points, bands at 183 k-points, spin-polarised): 1.8 min on 16 vCPUs (Intel Xeon).", "r²SCAN single point with density of states (14 atoms, 60 k-points, 480-point k-mesh for the density of states, spin-polarised): 18 s on 16 vCPUs (AMD EPYC).", "r²SCAN+SOC single point with density of states (14 atoms, 60 k-points, 480-point k-mesh for the density of states): 5.4 min on 16 vCPUs (Intel Xeon).", "Together these used 6.8 vCPU-hours."]}}